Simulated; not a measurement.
{"fragment": "CH3", "formula": "CH3", "face": "θ-CuAl₂(001)", "about": "Part of a network of reactions for the thermal atomic layer deposition of CuAl2 on itself. The slab was cut from the crystal at rev-vdW-DF2's lattice (a = 6.044, c = 4.870 Å), and is 7.1 Å thick, with its lowest 55% of atoms held and Al outermost. In rev-vdW-DF2 it had the lowest surface energy of 29 endings of 9 low-index faces that aren't polar, each in its smallest cell, at chemical potentials midway between those of the film's equilibria with its two neighbouring solids. In rev-vdW-DF2's tests of this slab with Cl, CO and an adatom, a finer k-mesh than the energies' moved an energy of adsorption by up to 0.07 eV (5.8%), a wider cell (where the site was the same) by 0.02 eV (1.8%), and more held layers by 0.10 eV (8.0%), where the percentages are of those energies' mean size. The film is taken to be this form of the crystal, though it may grow in another, or be amorphous.", "method": "Plane-wave PAW DFT. rev-vdW-DF2 made the structures and vibrations, from starts that learned potentials proposed, and r²SCAN+rVV10, optB88-vdW and RPBE are single points on those structures. optB88-vdW is close kin to rev-vdW-DF2, so their agreement shows little, and RPBE has no dispersion, so it binds large fragments too weakly. A star marks what is adsorbed. Each fragment is alone in its cell on a clean face, where a film that grows is crowded and rough. Energies are electronic, with no zero-point energy unless they say so. The slab is Al64Cu24, with its lowest 48 atoms held, in a cell of 1.46 nm² by 22.5 Å, with a dipole correction. Its k-mesh is 3×3 for structures and 3×3 for energies, which are extrapolated from a Gaussian smearing of 0.2 eV. Each energy had a search for lower electronic states. rev-vdW-DF2's also tested for a magnet, and the other methods have spin only where it found one. Free molecules and solids were relaxed in rev-vdW-DF2 too, in cells and meshes of their own, and each method has one cutoff for them and the slab. Atoms count as bonded within 1.22 times the sum of their covalent radii plus 0.1 Å, and hollows of different stacking aren't told apart. Wavenumbers are with the slab held still, so by the reduced mass the stretch of a bond to one of its atoms is too low, by up to about half where that atom is much the lighter.", "search": "The learned potential PET-MAD relaxed 32 starts, which were made by docking it at random sites. It then tried 16 changes to the lowest. Another learned potential relaxed 96 more starts. DFT relaxed 3 of the proposed structures.", "known_errors": ["Against 9 binding energies of H, O and small molecules on Ru, Rh and Ir, derived from measurements, the mean absolute error was 0.33 eV (29% of the mean size) in rev-vdW-DF2, 0.49 (43%) in r²SCAN+rVV10, 0.33 (29%) in optB88-vdW and 0.29 (25%) in RPBE. In rev-vdW-DF2, all of them were too strong. RPBE's error is mostly that of NH₃ and two alkanes, which it binds too weakly or not at all. In rev-vdW-DF2, 7 differences between them of over 0.2 eV (0.61 on average) were 25% off, and 100% had the right sign. So rev-vdW-DF2 missed our pass mark (0.2 eV and 25%, with differences under 50% off and 85% right in sign). Trends between faces are barely tested. No measured case had a halogen, a precursor or a large ligand, or was on Mo or a compound.", "A random 75 early fragments were searched again, about three times as hard and from another seed. In rev-vdW-DF2 that found a state over 0.1 eV lower (3% of a mean formation energy) in 6 of them, by at most 0.8 eV. The larger ones among them had had about 50 to 65 starts on PET-MAD, where later ones have 112."], "adsorption_energy_eV": {"reaction": "CH3(g) → CH3*", "unpaired_electrons_in_the_gas": 1, "rev-vdW-DF2": -2.27, "r²SCAN+rVV10": -2.11, "optB88-vdW": -2.3, "RPBE": -1.95, "range": "0.35 eV, 16% of their mean size (0.19 eV without RPBE)", "signs": "agree"}, "formation_energy_eV": {"reaction": "CH4(g) → CH3* + 0.5 H2(g)", "rev-vdW-DF2": 0.19, "r²SCAN+rVV10": 0.24, "optB88-vdW": 0.12, "RPBE": 0.42, "range": "0.30 eV, 124% of their mean size (0.12 eV without RPBE)", "signs": "agree"}, "desorption": {"about": "Whole, by detailed balance with an ideal gas, assuming that every collision sticks with no barrier, on 15 sites a nm². It may react sooner. The adsorbate's atoms vibrate harmonically on a rigid slab, with imaginary modes and those under 50 cm⁻¹ raised to that, which understates the entropy of what is loosely bound.", "°C": [200, 300, 400], "rev-vdW-DF2_zero_point_change_on_adsorbing_eV": 0.13, "free_energy_of_adsorption_at_10_Pa_eV": {"rev-vdW-DF2": [-1.12, -0.9, -0.68], "r²SCAN+rVV10": [-0.95, -0.73, -0.51], "optB88-vdW": [-1.14, -0.92, -0.7], "RPBE": [-0.79, -0.57, -0.35]}, "log10_rate_constant_per_s": {"rev-vdW-DF2": [-7.6, -3.6, -0.8], "r²SCAN+rVV10": [-5.8, -2.1, 0.4], "optB88-vdW": [-7.8, -3.8, -1.0], "RPBE": [-4.1, -0.8, 1.6], "range": [3.7, 3.0, 2.6], "range_without_RPBE": [2.0, 1.7, 1.4]}}, "in_rev-vdW-DF2": {"bonded": "C to 1 Al", "bonds_to_the_slab_Å": {"C1–Al(s)": [2.0]}, "own_bonds_Å": {"C1–H2": 1.1, "C1–H3": 1.1, "C1–H4": 1.1}, "bader_charge_e": -0.72, "bader_charges_e": {"C1": -0.69, "H2": -0.01, "H3": -0.01, "H4": -0.01}, "work_function_eV": {"clean": 4.06, "with_it": 4.15}, "largest_move_of_a_slab_atom_Å": 0.58, "wavenumbers_cm-1": "47 91 111 462 619 628 1151 1389 1395 2920 2991 3010", "poses_and_their_eV_above_it_on_the_structures_mesh": [["C to 1 Al", 0.0], ["C to 2 Al", 0.39]], "structure_Å": "C1 0.00 0.00 2.46; H2 -0.99 0.23 2.89; H3 0.71 0.77 2.79; H4 0.33 -0.97 2.88; Al(s) -0.17 -0.16 0.48"}, "run_times": ["a search for a fragment's poses with the learned potential PET-MAD (92 atoms): 115 s on 16 vCPUs (AMD EPYC).", "relaxations with a learned potential, and not DFT (92 atoms): 12 s on one shared H100.", "rev-vdW-DF2 relaxation of a slab, 4 runs (88 to 92 atoms): 45 to 200 s each on 16 vCPUs (AMD EPYC).", "rev-vdW-DF2 single point on a slab, with a search for lower electronic states, 3 runs (88 to 92 atoms): 23 to 221 s each on 16 vCPUs (AMD EPYC).", "r²SCAN+rVV10 single point on a slab, with a search for lower electronic states, 2 runs (88 to 92 atoms): 96 to 106 s each on 16 vCPUs (AMD EPYC).", "optB88-vdW single point on a slab, with a search for lower electronic states, 2 runs (88 to 92 atoms): 29 to 47 s each on 16 vCPUs (AMD EPYC).", "RPBE single point on a slab, with a search for lower electronic states, 2 runs (88 to 92 atoms): 28 to 32 s each on 16 vCPUs (AMD EPYC).", "rev-vdW-DF2 force constants of an adsorbate by finite differences in the DFT code (92 atoms): 651 s on 16 vCPUs (AMD EPYC)."]}